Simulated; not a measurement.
{"formula": "Al2Si2O5(OH)4", "space_group": "P1", "property": "band gap", "method": {"name": "HSE06, without phonons or spin–orbit coupling, but for the values that name the coupling", "program": "dft"}, "notes": ["Coordinates of k are in the reciprocal axes of the conventional cell."], "values": {"band_gap_eV": 7.07, "gap_type": "indirect", "valence_top_at": "zone-boundary point k = (0, 0.5, 0)", "conduction_bottom_at": "Γ", "least_direct_gap_eV": 7.17, "least_direct_gap_at": "Γ", "band_gap_with_spin_orbit_eV": 7.07}, "structure": {"cell": {"a": 5.142, "b": 5.141, "c": 7.338, "alpha": 74.44, "beta": 84.5, "gamma": 60.2}, "sites": [["Al", "1a", 0, 0, 0], ["Al", "1a", 0.3291, 0.3293, 0.0018], ["H", "1a", 0.3462, 0.5685, 0.2603], ["H", "1a", 0.4642, 0.9179, 0.8512], ["H", "1a", 0.6849, 0.8898, 0.2617], ["H", "1a", 0.9601, 0.2766, 0.2491], ["Si", "1a", 0.0055, 0.8013, 0.6126], ["Si", "1a", 0.6626, 0.4582, 0.6145], ["O", "1a", 0.0407, 0.7251, 0.8386], ["O", "1a", 0.056, 0.2261, 0.1351], ["O", "1a", 0.2767, 0.1065, 0.848], ["O", "1a", 0.2909, 0.6099, 0.1299], ["O", "1a", 0.3264, 0.6326, 0.5183], ["O", "1a", 0.6609, 0.3451, 0.8401], ["O", "1a", 0.6753, 0.992, 0.13], ["O", "1a", 0.785, 0.703, 0.5422], ["O", "1a", 0.8609, 0.1721, 0.518]], "relaxed_in": "r²SCAN+rVV10", "starting_structure": "a measured one from the Crystallography Open Database"}, "ground_state": {"method": "r²SCAN+rVV10", "program": "dft", "energy_above_hull_meV_per_atom": 10, "band_gap_eV": 5.76, "magnetic_order": "none"}, "notes_on_the_results": {"notes": ["Spin–orbit coupling doesn't change the gap in r²SCAN on this structure, and so is taken not to change HSE06's."], "on_the_method": {"known_error": "In our tests on 19 crystals other than halides to which it gave over 6 eV, HSE06 missed the measured gap, mostly an edge of absorption, by 0.65 eV on average, and was usually too narrow."}}, "run_times": {"this_property": ["HSE06 single point with band energies (17 atoms, 40 k-points, bands at 6 k-points): 24 s on 16 vCPUs (AMD EPYC).", "r²SCAN single point (17 atoms, 75 k-points): 16 s on 4 vCPUs (AMD EPYC).", "r²SCAN single point (17 atoms, 280 k-points): 11 s on 16 vCPUs (AMD EPYC).", "r²SCAN single point with band energies, 2 runs (17 atoms, 75 k-points): 8 s (bands at 52 k-points) and 14 s (bands at 194 k-points) on 16 vCPUs (AMD EPYC).", "r²SCAN+SOC single point with band energies (17 atoms, 75 k-points, with a search for the band edges over many further k-points): 31 s on 16 vCPUs (AMD EPYC).", "Together these used 25 vCPU-minutes.", "Of these, the runs added for a study of the band edges with spin–orbit coupling (methods run: r²SCAN, r²SCAN+SOC) used 18 vCPU-minutes.", "A calculation may also rest on runs that weren't added for it."]}}